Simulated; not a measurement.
{"formula": "RbAsIF3", "space_group": "P-1", "property": "band gap", "method": {"name": "HSE06, without phonons or spin–orbit coupling, but for the values that name the coupling", "program": "dft"}, "notes": ["HSE06's band edges were sought on its k-mesh, at points where the ground state's bands lie at or near their edges, and where its own levels pointed to a narrower gap. So a place that symmetry doesn't fix is usually taken from those bands, and is only rough.", "The change that spin–orbit coupling makes to the gap is from HSE06 made self-consistent with it.", "Coordinates of k are in the reciprocal axes of the conventional cell."], "caution": "The crystal's structure or ground state is in some doubt; see the notes after the results.", "values": {"band_gap_eV": 4.41, "gap_type": "direct", "valence_top_at": "near k = (0.02, 0.56, 0.15)", "conduction_bottom_at": "near k = (0.02, 0.56, 0.15)", "least_direct_gap_eV": 4.41, "band_gap_with_spin_orbit_eV": 4.28, "least_direct_gap_with_spin_orbit_eV": 4.28}, "structure": {"cell": {"a": 5.256, "b": 8.018, "c": 8.079, "alpha": 65.88, "beta": 79.46, "gamma": 73.3}, "sites": [["Rb", "2i", 0.1335, 0.1836, 0.1356], ["As", "2i", 0.3381, 0.5914, 0.2771], ["I", "2i", 0.2573, 0.1895, 0.6163], ["F", "2i", 0.1564, 0.5174, 0.1675], ["F", "2i", 0.335, 0.8011, 0.0762], ["F", "2i", 0.3602, 0.5267, 0.8067]], "relaxed_in": "r²SCAN", "starting_structure": "a calculated one from the Alexandria database"}, "ground_state": {"method": "r²SCAN", "program": "dft", "energy_above_hull_meV_per_atom": 0, "band_gap_eV": 3.81, "band_gap_with_spin_orbit_eV": 3.69, "magnetic_order": "none"}, "notes_on_the_results": {"notes": ["The valence bands are as high at the zone-boundary point k = (0, 0.5, 0), to within 0.01 eV.", "The remaining notes are on the crystal's structure and ground state.", "The crystal's relaxation moved far from the starting structure."], "on_the_method": {"known_error": "In our tests on ten ionic halides to which it gave 4 to 6 eV, HSE06 was 1.1 to 2.6 eV narrower than the measured band gap."}}, "run_times": {"this_property": ["HSE06 single point with band energies, 2 runs (12 atoms): 7 s (12 k-points, bands at 3 k-points) and 28 s (24 k-points, bands at 6 k-points) on 16 vCPUs.", "HSE06+SOC single point with band energies (12 atoms, 12 k-points, bands at 3 k-points): 2.5 min on 16 vCPUs (Intel Xeon).", "Together these used 49 vCPU-minutes."]}}